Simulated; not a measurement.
{"material": "amorphous SiO₂/largely crystalline HfO₂ with an oxide layer of 50% Ge and 50% Lu, at 10.9×10¹⁴ cations/cm²", "family": "thinner and thicker dipole layers between amorphous silica and largely crystalline hafnia", "design": {"dopant": "Ge", "codopant": "Lu", "share": 50, "cations": 12}, "added_cations_1e14_per_cm2": {"Ge": 5.44, "Lu": 5.44}, "method": "Learned potentials made this structure. NEP89 quenched the two films, and PET-MAD relaxed them, and then, with every mass set to 25 u, melted the middle of the stack at 5000 K, held it at 3200 K for 4.5 ps, cooled it to 1400 K in 9 ps and then to 100 K, and relaxed it. r²SCAN at 500 eV (PAW, Γ point, dipole correction) then relaxed it for up to 12 steps, towards 0.12 eV/Å. Atoms tagged 0 stayed where the potentials put them, and those tagged 2 moved as one body. The undoped stacks' and crystalline oxides' values were calculated beforehand in the DFT code, with the same PAW files. A threshold shift is the vacuum step of a blank, which is the same stack with a layer of HfO₂, less this stack's. The blank's layer has as many cations as this one. What HSE06 adds to the blank is taken from a blank with eight. No cell was tested for whether bonds still join the silica to the hafnia.", "check_against_measurements": "At this dose the method failed its check. With La, Al and Y, mean shifts from the blank were 0.37 V off, where predicting no shift gives 0.29, though the three came out in the measured order. From the stack with no layer, which wasn't the check's zero, they were 0.20 V off. The measured values were interpolated or scaled from other doses, and the other elements and quantities are unchecked at this one. No measured shift was compared for Ge. No measured shift was compared for Lu.", "limits": "There is no silicon channel, gate metal or fixed charge, and the layer was put at the interface by hand. The potentials have no explicit long-range electrostatics. PET-MAD's energies favour large dipoles more than r²SCAN's do, so it probably exaggerates differences between layers. The slab's free faces can set its gap. The melt's height is fixed by an assumed volume for each oxide, which the added thickness mostly repeats.", "note": "This is one small glass. Its step scatters from glass to glass by 0.6 to 1.2 V, depending on the layer, so only the mean of many is a prediction. A state's shares are as the DFT code divides it among the atoms, and another division would give other shares.", "zero_of_the_shifts": "The blank only adds HfO₂ to HfO₂, which should shift nothing, yet its vacuum step lies 0.41 ± 0.05 V from that of the stack with no layer, for an unknown cause. So the zero of these shifts is unsure by about that much, and those from the blank were mostly more negative than the measured ones. This layer's mean shift is negative from the blank and positive from the stack with no layer, so the calculation doesn't show which way it moves a threshold.", "threshold_shift_of_all_cells_V": {"mean": -0.181, "standard_error": 0.082, "cells": 127, "mean_from_the_stack_with_no_layer": 0.219}, "r2SCAN": {"vacuum_step_hafnia_less_silica_eV": -2.121, "slab_gap_eV": 3.439, "highest_filled_state_shares": {"O": 0.92, "Si": 0.04, "Hf": 0.0, "Lu": 0.03, "Ge": 0.0}, "lowest_empty_state_shares": {"O": 0.38, "Si": 0.0, "Hf": 0.62, "Lu": 0.0, "Ge": 0.0}, "threshold_shift_V": 0.407, "largest_force_left_eV_per_angstrom": 0.076, "dopants": {"Ge": {"effective_coordination_number": 3.94, "oxygen_bond_angstrom": 1.758, "share_of_its_oxygens_on_Si": 0.41, "share_of_its_oxygens_on_Hf": 0.45}, "Lu": {"effective_coordination_number": 4.92, "oxygen_bond_angstrom": 2.172, "share_of_its_oxygens_on_Si": 0.67, "share_of_its_oxygens_on_Hf": 0.3}}, "Si_O_Si_bridges": 37, "oxygens_on_one_Si": 22, "O_O_bonds": 0}, "structure_from_the_learned_potentials": {"cell_angstrom": [10.5, 10.5, 30.0], "elements": "O Si Si O O Si Si O O Si O O O O O O Si Si O O O O O Si O O O O O Si O O Si Si Si O O O O O Si O Si O O Si O Si O O O O O O Si Si Si O Si O Si O O O O O Si Si Si O O O O O O O Hf O O Hf Hf O Hf O Hf O O Hf O O O Hf O O Hf O Hf O O Hf O O O O Hf O O O Hf Hf O O O Hf O Hf O Hf O O O Hf O Hf O Hf O O O Hf O O Hf O O Hf O Hf O O O Hf O O Lu O Lu O O O O O Ge O Ge Ge O O O Ge O Lu O O Lu O O Lu O Ge Ge Lu O O O O O", "tags": "011101101001001000001100111100000101100011010011010001100011010011011000122121121211212112122221111211222212211222212111211221121211122122112122111111111111111111111111111111111", "positions_angstrom": [[3.617, 1.126, 7.176], [6.585, 1.75, 10.909], [8.049, 9.606, 13.875], [6.94, 0.193, 13.594], [2.63, 7.328, 5.35], [5.852, 4.177, 15.455], [10.437, 1.102, 13.786], [6.095, 4.151, 5.587], [6.404, 3.355, 14.133], [1.507, 3.139, 5.973], [9.418, 0.23, 5.804], [2.007, 8.491, 9.702], [2.141, 4.634, 5.734], [0.182, 6.115, 5.796], [6.006, 2.85, 9.914], [10.441, 2.784, 5.64], [6.279, 2.517, 5.777], [1.749, 6.162, 6.126], [7.219, 9.412, 6.655], [8.988, 1.961, 7.727], [0.387, 9.103, 11.445], [7.384, 2.924, 11.866], [2.459, 2.173, 5.076], [8.832, 9.543, 6.756], [9.378, 3.495, 16.405], [4.452, 8.497, 10.869], [6.116, 6.618, 10.702], [2.522, 0.029, 17.276], [9.32, 8.074, 6.36], [2.61, 7.685, 8.445], [4.846, 8.746, 6.117], [6.202, 2.205, 7.376], [6.778, 5.261, 6.577], [6.445, 4.027, 12.622], [9.443, 6.507, 6.732], [10.397, 1.255, 9.878], [7.936, 9.368, 15.501], [1.699, 2.822, 7.568], [9.465, 6.393, 8.363], [7.808, 2.2, 5.325], [1.187, 7.83, 11.001], [4.927, 4.385, 12.267], [3.26, 8.761, 5.893], [0.661, 6.425, 10.425], [5.09, 1.649, 5.06], [9.194, 1.832, 6.102], [2.782, 1.533, 9.598], [3.753, 8.192, 12.329], [9.324, 9.931, 8.255], [8.742, 6.906, 10.795], [3.969, 6.852, 8.759], [2.619, 8.9, 7.371], [6.53, 4.688, 8.077], [7.935, 1.113, 10.142], [7.077, 10.482, 16.354], [3.077, 2.262, 8.204], [6.088, 8.315, 7.023], [6.265, 6.781, 6.532], [9.701, 5.923, 9.918], [9.488, 2.448, 13.603], [3.602, 1.123, 5.546], [0.828, 1.356, 12.43], [8.343, 5.433, 6.233], [1.749, 6.509, 7.733], [7.705, 8.198, 13.026], [5.442, 1.065, 11.713], [5.746, 3.326, 8.454], [9.13, 0.897, 8.954], [5.138, 7.534, 9.762], [5.972, 8.356, 8.656], [3.092, 10.142, 5.043], [4.138, 3.494, 8.304], [3.49, 1.752, 14.933], [0.247, 7.845, 22.934], [0.296, 9.596, 24.888], [9.014, 4.083, 18.919], [1.662, 9.594, 23.413], [0.658, 7.88, 19.79], [7.666, 0.865, 19.915], [6.911, 2.588, 23.432], [0.42, 4.279, 20.735], [5.499, 0.842, 22.943], [5.756, 0.983, 20.79], [0.721, 1.084, 15.228], [9.502, 4.338, 24.524], [9.379, 5.725, 21.045], [8.354, 9.592, 24.954], [0.312, 3.741, 17.673], [1.555, 0.278, 20.135], [8.022, 4.337, 23.145], [3.069, 6.234, 17.594], [6.91, 6.088, 23.432], [3.097, 9.592, 24.948], [8.356, 6.092, 24.954], [1.661, 2.593, 23.411], [6.66, 2.779, 21.376], [5.872, 7.653, 20.643], [4.18, 2.363, 21.036], [6.323, 4.137, 19.32], [6.914, 9.59, 23.427], [4.468, 0.651, 19.205], [2.936, 8.564, 18.988], [5.54, 2.588, 24.904], [5.495, 4.337, 22.945], [1.66, 6.094, 23.413], [2.777, 7.845, 23.129], [0.994, 5.18, 18.917], [8.025, 7.84, 23.14], [9.501, 7.84, 24.523], [4.904, 4.277, 20.724], [6.205, 9.568, 21.308], [5.496, 7.833, 22.945], [8.355, 2.587, 24.957], [9.503, 0.841, 24.522], [5.541, 6.086, 24.904], [2.44, 6.633, 19.553], [0.245, 4.343, 22.932], [2.709, 1.944, 19.648], [9.528, 9.745, 21.322], [1.469, 4.501, 16.03], [0.298, 2.594, 24.889], [4.582, 9.514, 17.776], [1.591, 2.654, 21.338], [4.244, 4.342, 24.526], [5.54, 9.59, 24.895], [1.167, 9.436, 18.472], [2.358, 7.406, 12.051], [2.779, 0.842, 23.127], [9.37, 2.87, 21.237], [4.244, 7.841, 24.526], [4.22, 6.276, 20.567], [6.736, 5.894, 21.291], [10.209, 1.055, 20.751], [2.775, 4.346, 23.13], [0.297, 6.092, 24.89], [9.689, 7.77, 21.058], [0.25, 0.848, 22.932], [4.245, 0.84, 24.524], [5.405, 8.069, 18.858], [1.621, 5.88, 21.315], [8.028, 0.84, 23.137], [7.967, 4.264, 20.631], [3.098, 2.593, 24.94], [3.098, 6.095, 24.945], [9.653, 2.63, 11.384], [9.765, 10.253, 18.755], [3.453, 4.221, 17.086], [7.976, 8.152, 19.901], [6.948, 9.753, 17.857], [1.035, 8.124, 16.962], [7.191, 4.882, 15.979], [7.38, 5.365, 12.825], [8.104, 9.81, 19.195], [0.533, 2.484, 19.237], [3.958, 5.417, 13.359], [7.429, 6.918, 11.878], [3.928, 8.443, 16.23], [2.379, 4.709, 13.252], [3.6, 9.58, 13.07], [1.305, 5.38, 14.505], [4.613, 7.012, 13.1], [7.49, 3.269, 17.559], [10.202, 5.526, 13.981], [2.277, 6.81, 14.797], [1.592, 0.282, 10.761], [4.528, 5.031, 15.032], [5.356, 3.309, 16.71], [8.762, 4.19, 14.581], [5.469, 10.482, 16.052], [2.284, 1.278, 16.03], [2.543, 7.466, 16.396], [4.901, 0.542, 13.783], [9.567, 4.375, 10.306], [7.687, 1.431, 16.58], [9.54, 10.25, 13.634], [3.435, 3.949, 19.258], [2.161, 2.509, 17.392]]}, "structure_after_r2SCAN": {"cell_angstrom": [10.5, 10.5, 30.0], "elements": "O Si Si O O Si Si O O Si O O O O O O Si Si O O O O O Si O O O O O Si O O Si Si Si O O O O O Si O Si O O Si O Si O O O O O O Si Si Si O Si O Si O O O O O Si Si Si O O O O O O O Hf O O Hf Hf O Hf O Hf O O Hf O O O Hf O O Hf O Hf O O Hf O O O O Hf O O O Hf Hf O O O Hf O Hf O Hf O O O Hf O Hf O Hf O O O Hf O O Hf O O Hf O Hf O O O Hf O O Lu O Lu O O O O O Ge O Ge Ge O O O Ge O Lu O O Lu O O Lu O Ge Ge Lu O O O O O", "tags": "011101101001001000001100111100000101100011010011010001100011010011011000122121121211212112122221111211222212211222212111211221121211122122112122111111111111111111111111111111111", "positions_angstrom": [[3.617, 1.126, 7.176], [6.627, 1.726, 10.879], [8.174, 9.558, 13.873], [7.087, 0.175, 13.619], [2.63, 7.328, 5.35], [5.988, 4.149, 15.42], [10.543, 1.06, 13.765], [6.095, 4.151, 5.587], [6.555, 3.331, 14.101], [1.507, 3.139, 5.973], [9.418, 0.23, 5.804], [2.022, 8.48, 9.716], [2.141, 4.634, 5.734], [0.182, 6.115, 5.796], [6.02, 2.838, 9.913], [10.441, 2.784, 5.64], [6.279, 2.517, 5.777], [1.749, 6.162, 6.126], [7.219, 9.412, 6.655], [8.988, 1.961, 7.727], [0.429, 9.054, 11.487], [7.481, 2.88, 11.815], [2.459, 2.173, 5.076], [8.832, 9.543, 6.756], [9.496, 3.469, 16.37], [4.486, 8.485, 10.876], [6.159, 6.609, 10.674], [2.656, -0.134, 17.23], [9.32, 8.074, 6.36], [2.61, 7.685, 8.445], [4.846, 8.746, 6.117], [6.202, 2.205, 7.376], [6.778, 5.261, 6.577], [6.563, 3.989, 12.585], [9.443, 6.507, 6.732], [10.392, 1.238, 9.874], [8.083, 9.284, 15.493], [1.699, 2.822, 7.568], [9.465, 6.393, 8.363], [7.808, 2.2, 5.325], [1.233, 7.789, 11.028], [5.044, 4.318, 12.228], [3.26, 8.761, 5.893], [0.697, 6.401, 10.424], [5.09, 1.649, 5.06], [9.194, 1.832, 6.102], [2.795, 1.536, 9.599], [3.827, 8.137, 12.344], [9.324, 9.931, 8.255], [8.783, 6.92, 10.777], [3.969, 6.852, 8.759], [2.619, 8.9, 7.371], [6.53, 4.688, 8.077], [7.913, 1.042, 10.088], [7.231, 10.374, 16.373], [3.077, 2.262, 8.204], [6.088, 8.315, 7.023], [6.265, 6.781, 6.532], [9.73, 5.927, 9.907], [9.598, 2.413, 13.601], [3.602, 1.123, 5.546], [0.924, 1.314, 12.407], [8.343, 5.433, 6.233], [1.749, 6.509, 7.733], [7.783, 8.169, 13.018], [5.517, 1.035, 11.727], [5.746, 3.326, 8.454], [9.123, 0.89, 8.945], [5.151, 7.52, 9.757], [5.972, 8.356, 8.656], [3.092, 10.142, 5.043], [4.138, 3.494, 8.304], [3.63, 1.692, 14.966], [0.411, 7.646, 22.898], [0.46, 9.398, 24.853], [9.189, 3.912, 18.917], [1.825, 9.396, 23.378], [0.843, 7.687, 19.76], [7.858, 0.658, 19.942], [7.074, 2.389, 23.396], [0.586, 4.093, 20.689], [5.663, 0.644, 22.908], [5.923, 0.795, 20.747], [0.853, 1.03, 15.196], [9.666, 4.14, 24.488], [9.548, 5.535, 21.025], [8.518, 9.394, 24.918], [0.452, 3.573, 17.639], [1.724, 0.102, 20.103], [8.185, 4.139, 23.11], [3.241, 6.069, 17.552], [7.074, 5.89, 23.396], [3.261, 9.394, 24.912], [8.52, 5.893, 24.918], [1.825, 2.395, 23.375], [6.824, 2.586, 21.342], [6.051, 7.46, 20.585], [4.347, 2.181, 21.012], [6.487, 3.956, 19.298], [7.077, 9.391, 23.392], [4.617, 0.471, 19.18], [3.115, 8.386, 18.962], [5.704, 2.389, 24.868], [5.659, 4.139, 22.91], [1.824, 5.896, 23.378], [2.94, 7.646, 23.094], [1.16, 4.997, 18.87], [8.189, 7.641, 23.104], [9.664, 7.642, 24.488], [5.064, 4.1, 20.692], [6.336, 9.374, 21.26], [5.66, 7.635, 22.909], [8.519, 2.389, 24.921], [9.666, 0.643, 24.487], [5.705, 5.888, 24.869], [2.614, 6.443, 19.506], [0.409, 4.145, 22.896], [2.88, 1.768, 19.626], [9.715, 9.542, 21.272], [1.619, 4.347, 15.988], [0.461, 2.395, 24.854], [4.767, 9.34, 17.754], [1.747, 2.46, 21.305], [4.407, 4.143, 24.49], [5.704, 9.392, 24.859], [1.343, 9.257, 18.442], [2.425, 7.368, 12.052], [2.943, 0.644, 23.092], [9.539, 2.682, 21.219], [4.408, 7.642, 24.49], [4.392, 6.096, 20.529], [6.892, 5.689, 21.259], [10.373, 0.879, 20.719], [2.938, 4.148, 23.094], [0.46, 5.893, 24.854], [9.874, 7.568, 21.016], [0.414, 0.649, 22.896], [4.409, 0.642, 24.488], [5.586, 7.867, 18.81], [1.793, 5.68, 21.278], [8.191, 0.642, 23.101], [8.135, 4.066, 20.609], [3.262, 2.395, 24.905], [3.262, 5.896, 24.909], [9.748, 2.643, 11.376], [9.934, 10.051, 18.706], [3.591, 4.049, 17.042], [8.15, 7.957, 19.881], [7.106, 9.604, 17.859], [1.217, 7.94, 16.951], [7.308, 4.873, 15.952], [7.481, 5.338, 12.775], [8.285, 9.619, 19.18], [0.675, 2.304, 19.21], [4.071, 5.34, 13.318], [7.469, 6.909, 11.854], [4.114, 8.286, 16.215], [2.51, 4.59, 13.212], [3.73, 9.493, 13.151], [1.452, 5.254, 14.478], [4.712, 6.937, 13.054], [7.635, 3.205, 17.508], [10.361, 5.446, 13.931], [2.433, 6.68, 14.759], [1.608, 0.226, 10.704], [4.644, 4.96, 14.997], [5.527, 3.234, 16.654], [8.876, 4.182, 14.554], [5.626, 10.378, 16.067], [2.412, 1.138, 16.013], [2.725, 7.31, 16.36], [5.036, 0.489, 13.795], [9.583, 4.378, 10.294], [7.838, 1.318, 16.645], [9.658, 10.206, 13.633], [3.596, 3.781, 19.235], [2.299, 2.347, 17.382]]}, "run_times": ["melt and quench of 2 cells with the learned potential PET-MAD, 64 runs (177 atoms): 4,263 to 6,006 s each on 4 vCPUs (AMD EPYC).", "r²SCAN relaxation, 127 runs (177 atoms): 154 to 1,325 s each on 16 vCPUs (AMD EPYC, Intel Xeon).", "HSE06 single point, 4 runs (177 atoms): 616 to 988 s each on 16 vCPUs (AMD EPYC, Intel Xeon).", "r²SCAN relaxation (177 atoms): 655 s on 16 vCPUs (Intel Xeon)."]}